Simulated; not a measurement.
{"series": "Core levels of the products of the adsorption of HF on bare Al₂O₃", "what_changes": "its form and face", "about": "These values are gathered from the members' own records, and the series may have further members that aren't given here. A pair of members is compared in the methods that have both. The methods disagree on it if two put it in opposite orders, each by more than any stated margin, and it's otherwise too close to tell if one is within that margin. Signs are counted likewise. A percentage is null where the mean size is within the margin. Agreement between methods doesn't show that they're right.", "quantities": [{"quantity": "F 1s binding energy from the clean face's vacuum level, in eV", "methods_and_checks": ["Plane-wave PAW DFT in VASP 6.6.1, as the difference of total energies with and without a core hole, corrected on a surface for the hole's periodic images. Each functional takes the same structure, which r²SCAN+rVV10 in our DFT code relaxed, mostly from a learned potential's proposal. Each element's binding energies are tied to one measured line, so the functionals' agreement on their size shows little, and it's their changes between members that test them. The runs have a frozen core, and on our test molecules r²SCAN's 2p shifts of Al, Si, P and S were on average 6 to 7% larger than all-electron PySCF's, by up to 0.6 eV, and some metals' were off by as large a share or more. A small shift whose initial- and final-state parts nearly cancel can be off by a larger one. A member with unlike atoms of an element gives the sort that its note names. Unless the quantity names an element, that atom can be of another element from one member to the next, as the one that binds comes first. Outside metals each face has its own zero, its vacuum level, so a change of binding energy between faces includes that of their potentials, and spectra wouldn't show it as it stands. Members can differ in their site and coverage, and their own records have the known errors."], "members": [{"member": "bare α-Al₂O₃(0001)", "note": "1s of F, bonded to Al of the surface; its sort is unchecked against measurements", "r²SCAN": 689.57, "HSE06": 689.48, "PBEsol": 689.61}, {"member": "bare α-Al₂O₃(1-102)", "note": "1s of F, bonded to Al of the surface; its sort is unchecked against measurements", "r²SCAN": 689.71, "HSE06": 689.6, "PBEsol": 689.76}, {"member": "bare amorphous Al₂O₃", "note": "1s of F, bonded to Al of the surface; its sort is unchecked against measurements", "r²SCAN": 691.27, "HSE06": 691.19, "PBEsol": 691.28}], "agreement": {"margin": 0.1, "all methods": {"on_each_member's_sign": {"agree": 3, "disagree": 0}, "on_each_pair's_order": {"agree": 3, "disagree": 0}}, "HSE06 against r²SCAN": {"on_each_member's_sign": {"agree": 3, "disagree": 0}, "on_each_pair's_order": {"agree": 3, "disagree": 0}, "mean_difference": -0.0933, "mean_absolute_difference_as_percent_of_the_mean_size": 0.0, "mean_absolute_difference_in_changes_between_members_as_percent_of_their_mean_size": 1.8}, "PBEsol against r²SCAN": {"on_each_member's_sign": {"agree": 3, "disagree": 0}, "on_each_pair's_order": {"agree": 3, "disagree": 0}, "mean_difference": 0.0333, "mean_absolute_difference_as_percent_of_the_mean_size": 0.0, "mean_absolute_difference_in_changes_between_members_as_percent_of_their_mean_size": 2.4}}}, {"quantity": "shift from free HF's F bonded to H, in eV", "methods_and_checks": ["Plane-wave PAW DFT in VASP 6.6.1, as the difference of total energies with and without a core hole, corrected on a surface for the hole's periodic images. Each functional takes the same structure, which r²SCAN+rVV10 in our DFT code relaxed, mostly from a learned potential's proposal. Each element's binding energies are tied to one measured line, so the functionals' agreement on their size shows little, and it's their changes between members that test them. The runs have a frozen core, and on our test molecules r²SCAN's 2p shifts of Al, Si, P and S were on average 6 to 7% larger than all-electron PySCF's, by up to 0.6 eV, and some metals' were off by as large a share or more. A small shift whose initial- and final-state parts nearly cancel can be off by a larger one. A member with unlike atoms of an element gives the sort that its note names. Unless the quantity names an element, that atom can be of another element from one member to the next, as the one that binds comes first. Outside metals each face has its own zero, its vacuum level, so a change of binding energy between faces includes that of their potentials, and spectra wouldn't show it as it stands. Members can differ in their site and coverage, and their own records have the known errors."], "members": [{"member": "bare α-Al₂O₃(0001)", "note": "1s of F, bonded to Al of the surface; counted from free HF's F bonded to H; its sort is unchecked against measurements", "r²SCAN": -4.74, "HSE06": -4.83, "PBEsol": -4.7}, {"member": "bare α-Al₂O₃(1-102)", "note": "1s of F, bonded to Al of the surface; counted from free HF's F bonded to H; its sort is unchecked against measurements", "r²SCAN": -4.6, "HSE06": -4.71, "PBEsol": -4.55}, {"member": "bare amorphous Al₂O₃", "note": "1s of F, bonded to Al of the surface; counted from free HF's F bonded to H; its sort is unchecked against measurements", "r²SCAN": -3.04, "HSE06": -3.12, "PBEsol": -3.03}], "agreement": {"margin": 0.1, "all methods": {"on_each_member's_sign": {"agree": 3, "disagree": 0}, "on_each_pair's_order": {"agree": 3, "disagree": 0}}, "HSE06 against r²SCAN": {"on_each_member's_sign": {"agree": 3, "disagree": 0}, "on_each_pair's_order": {"agree": 3, "disagree": 0}, "mean_difference": -0.0933, "mean_absolute_difference_as_percent_of_the_mean_size": 2.3, "mean_absolute_difference_in_changes_between_members_as_percent_of_their_mean_size": 1.8}, "PBEsol against r²SCAN": {"on_each_member's_sign": {"agree": 3, "disagree": 0}, "on_each_pair's_order": {"agree": 3, "disagree": 0}, "mean_difference": 0.0333, "mean_absolute_difference_as_percent_of_the_mean_size": 0.8, "mean_absolute_difference_in_changes_between_members_as_percent_of_their_mean_size": 2.4}}}, {"quantity": "shift from the substrate's own line, of a surface atom that the species has changed, in eV", "methods_and_checks": ["Plane-wave PAW DFT in VASP 6.6.1, as the difference of total energies with and without a core hole, corrected on a surface for the hole's periodic images. Each functional takes the same structure, which r²SCAN+rVV10 in our DFT code relaxed, mostly from a learned potential's proposal. Each element's binding energies are tied to one measured line, so the functionals' agreement on their size shows little, and it's their changes between members that test them. The runs have a frozen core, and on our test molecules r²SCAN's 2p shifts of Al, Si, P and S were on average 6 to 7% larger than all-electron PySCF's, by up to 0.6 eV, and some metals' were off by as large a share or more. A small shift whose initial- and final-state parts nearly cancel can be off by a larger one. A member with unlike atoms of an element gives the sort that its note names. Unless the quantity names an element, that atom can be of another element from one member to the next, as the one that binds comes first. Outside metals each face has its own zero, its vacuum level, so a change of binding energy between faces includes that of their potentials, and spectra wouldn't show it as it stands. Members can differ in their site and coverage, and their own records have the known errors."], "members": [{"member": "bare α-Al₂O₃(0001)", "note": "2p3/2 of surface Al bonded to 3 O, and to F of the species; its sort is unchecked against measurements", "r²SCAN": -0.1, "HSE06": -0.04, "PBEsol": 0.0}, {"member": "bare α-Al₂O₃(1-102)", "note": "2p3/2 of surface Al bonded to 5 O, and to F of the species; its sort is unchecked against measurements", "r²SCAN": 0.03, "HSE06": 0.09, "PBEsol": 0.05}, {"member": "bare amorphous Al₂O₃", "note": "2p3/2 of surface Al bonded to 3 O, and to F of the species; its sort is unchecked against measurements", "r²SCAN": 0.44, "HSE06": 0.46, "PBEsol": 0.49}], "agreement": {"margin": 0.1, "all methods": {"on_each_member's_sign": {"agree": 1, "disagree": 0, "too_close_to_tell": 2}, "on_each_pair's_order": {"agree": 2, "disagree": 0, "too_close_to_tell": 1}}, "HSE06 against r²SCAN": {"on_each_member's_sign": {"agree": 1, "disagree": 0, "too_close_to_tell": 2}, "on_each_pair's_order": {"agree": 3, "disagree": 0}, "mean_difference": 0.0467, "mean_absolute_difference_as_percent_of_the_mean_size": 24.6, "mean_absolute_difference_in_changes_between_members_as_percent_of_their_mean_size": 7.4}, "PBEsol against r²SCAN": {"on_each_member's_sign": {"agree": 1, "disagree": 0, "too_close_to_tell": 2}, "on_each_pair's_order": {"agree": 2, "disagree": 0, "too_close_to_tell": 1}, "mean_difference": 0.0567, "mean_absolute_difference_as_percent_of_the_mean_size": 29.8, "mean_absolute_difference_in_changes_between_members_as_percent_of_their_mean_size": 14.8}}}]}